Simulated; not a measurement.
{"formula": "In3SbSe6", "space_group": "P2_1/m", "property": "large polarons", "method": {"name": "r²SCAN+rVV10, by Fröhlich's model and Feynman's solution of it, from the band masses, the Born charges and the vibrations at Γ, with the response to a field in r²SCAN", "program": "dft", "known_error": "In our tests on six simple semiconductors and halides, the electrons' coupling lay within 20% of the value that follows from measurements in five (listed by Devreese, arXiv:cond-mat/0004497) and was half of it in CuCl (whose measured phonon we took from memory), and holes, edges of d or f bands and compounds of Pb, Bi or Po weren't tested."}, "notes": ["The values leave out spin–orbit coupling.", "The remaining notes are on the crystal's structure and ground state.", "Without spin–orbit coupling, a narrow gap in r²SCAN+rVV10 of a compound of Sb, Te, Hg or Tl can be too wide as well as too narrow."], "caution": "Some of these results are doubtful; see the notes after them.", "structure": {"cell": {"a": 11.58, "b": 3.947, "c": 12.878, "beta": 118.8}, "sites": [["In", "2e", 0.0666, 0.25, 0.3834], ["In", "2e", 0.2673, 0.25, 0.0463], ["In", "2e", 0.6424, 0.25, 0.6897], ["Sb", "2e", 0.2742, 0.25, 0.763], ["Se", "2e", 0.0497, 0.25, 0.7762], ["Se", "2e", 0.3163, 0.25, 0.4353], ["Se", "2e", 0.4863, 0.25, 0.2578], ["Se", "2e", 0.6419, 0.25, 0.0564], ["Se", "2e", 0.8538, 0.25, 0.9033], ["Se", "2e", 0.8538, 0.25, 0.4183]], "relaxed_in": "r²SCAN+rVV10", "starting_structure": "a calculated one from the Alexandria database"}, "values": {"electron_frohlich_coupling": null, "electron_polaron_binding_meV": null, "electron_polaron_mass_m_e": null, "hole_frohlich_coupling": null, "hole_polaron_binding_meV": null, "hole_polaron_mass_m_e": null, "mean_longitudinal_polar_phonon_meV": null}, "ground_state": {"method": "r²SCAN+rVV10", "program": "dft", "energy_above_hull_meV_per_atom": 50, "magnetic_order": "none"}, "notes_on_the_results": {"notes": ["A vibration at Γ is imaginary, at 57i cm⁻¹, so the crystal would distort. That vibration's kinetic energy is 54% Se and 41% Sb. The model can't be solved with that vibration. ε∞, which doesn't depend on the vibrations, is 12.72.", "The remaining notes are on the crystal's structure and ground state.", "The crystal's relaxation moved far from the starting structure."]}, "run_times": {"this_property": ["r²SCAN+rVV10 finite-difference Γ-point phonons with their ground state (20 atoms, 48 k-points): 13 min on 16 vCPUs (Intel Xeon).", "r²SCAN DFPT permittivity and Born charges with their ground state (20 atoms, 48 k-points, 144-point k-mesh for the density and further k-points of its own for the field's response): 4.2 min on 16 vCPUs (AMD EPYC).", "r²SCAN+rVV10 single point with band energies, 7 runs (20 atoms, 48 k-points): from 15 s (bands at 11 k-points) to 85 s (bands at 393 k-points) on 16 vCPUs (Intel Xeon), summing to 3.9 min.", "Together these used 5.6 vCPU-hours."]}}